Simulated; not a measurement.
{"formula": "SrPd2F6", "space_group": "C2/m", "property": "one free layer's structure and bands, and the energy to peel it off the crystal", "method": {"name": "r²SCAN+rVV10, with HSE06 for the gap that is marked so", "program": "dft", "known_error": "In our tests its exfoliation energies lay within the wide scatter of measurements for three crystals and 35% under the one measurement for a fourth, the gaps of 11 monolayers were on average a fifth narrower than tunnelling spectra give on a substrate (which itself narrows them), and the ionisation energies of three dichalcogenides were within 0.15 eV of the usual values on a substrate, so that with the narrow gaps their affinities came out 0.4 to 0.6 eV too large, while wide-gap BN's ionisation energy was 1.5 eV too small. Those tests were all without HSE06."}, "notes": ["Here k is in the reciprocal vectors of the layer's cell.", "The layer's values leave out spin–orbit coupling.", "The shortest contact between the crystal's layers is F–F.", "The layer was relaxed with about 14 Å of vacuum between its images, keeping its symmetry, and wasn't tested for distortions or unstable vibrations. Its cell is converged to about 0.3% by its stress, with any steps made between relaxations in fixed cells.", "The space group and the ground state are the bulk crystal's, as are the sizes of the errors in the later notes, though their warnings about the method hold for the layer too."], "caution": "Some of these results are doubtful; see the notes after them.", "values": {"exfoliation_energy_meV_per_Å2": 19.3, "exfoliation_energy_meV_per_atom": 55, "exfoliation_energy_from_a_better_stacking_meV_per_Å2": 20.5, "layer_band_gap_eV": 0.87, "layer_gap_is_direct": false, "layer_least_direct_gap_eV": 1.06, "layer_valence_top_at": "a point near k = (0.3, −0.14)", "layer_conduction_bottom_at": "Γ", "layer_band_gap_hse06_eV": 2.67, "layer_ionisation_energy_eV": 6.99, "layer_electron_affinity_eV": 6.12, "layer_magnetic_order": "none", "layer_thickness_between_outermost_nuclei_Å": 3.08, "layer_strain_when_freed_percent": {"least": -0.2, "greatest": 1.6}, "layer_spacing_in_the_crystal_Å": 5.46, "shortest_contact_between_layers_Å": 2.9}, "structure": {"free_layer": {"layer_group_in_its_standard_setting": "c2/m11", "cell": {"a": 4.02, "b": 6.785, "gamma": 107.23}, "columns": ["element", "x", "y", "height_Å"], "atoms": [["Sr", 0.0, 0.0, 0.0], ["Pd", 0.7105, 0.421, -1.379], ["Pd", 0.2895, 0.579, 1.379], ["F", 0.8588, 0.7176, -1.538], ["F", 0.1939, 0.3878, -1.342], ["F", 0.559, 0.118, -1.186], ["F", 0.441, 0.882, 1.186], ["F", 0.8061, 0.6122, 1.342], ["F", 0.1412, 0.2824, 1.538]], "relaxed_in": "r²SCAN+rVV10"}, "bulk_crystal": {"cell": {"a": 12.761, "b": 4.03, "c": 5.48, "beta": 94.3}, "sites": [["Sr", "2a", 0, 0, 0], ["Pd", "4i", 0.2814, 0, 0.738], ["F", "4i", 0.1292, 0, 0.7015], ["F", "4i", 0.2056, 0, 0.216], ["F", "4i", 0.4358, 0, 0.781]], "relaxed_in": "r²SCAN+rVV10", "starting_structure": "a calculated one from the Alexandria database"}}, "ground_state": {"method": "r²SCAN+rVV10", "program": "dft", "energy_above_hull_meV_per_atom": 137, "magnetic_order": "none"}, "notes_on_the_results": {"notes": ["By an estimate from runs of rigid layers, the crystal would gain 1.2 meV/Å² by sliding its layers to another stacking.", "Where the edges lie is less sure than the gap, since other valleys may come close.", "In HSE06, by the DFT code, at the same positions and without spin–orbit coupling, the layer's gap is 2.67 eV, indirect by 0.30 eV. The crystal's gap in HSE06 is 2.38 eV.", "The remaining notes are on the crystal's structure and ground state.", "In our tests on compounds of Rh, Ir, Pd, Pt or Au with oxygen or a halogen, so narrow a gap in r²SCAN+rVV10 was typically 45 to 65% narrower than HSE06's, which may itself be too wide."]}, "run_times": {"this_property": ["r²SCAN+rVV10 single point, 50 runs (9 atoms, 448 k-points): 8 to 15 s each on 16 vCPUs (AMD EPYC), summing to 9.5 min.", "r²SCAN+rVV10 single point, 2 runs (9 atoms, 64 k-points, cell with vacuum): 14 to 17 s each on 4 vCPUs (AMD EPYC).", "r²SCAN+rVV10 relaxation in a fixed cell, 4 runs (9 atoms, 64 k-points, cell with vacuum): from 9 s (5 steps) to 13 s (7 steps) on 16 vCPUs (AMD EPYC), summing to 44 s.", "r²SCAN+rVV10 single point with band energies, 2 runs (9 atoms, 64 k-points, cell with vacuum): 7 s (bands at 13 k-points) and 9 s (bands at 106 k-points) on 16 vCPUs (AMD EPYC).", "HSE06 single point with band energies (9 atoms, 54 k-points, bands at 3 k-points, cell with vacuum): 20 s on 32 vCPUs (AMD EPYC).", "HSE06 single point with band energies (9 atoms, 135 k-points, bands at 1 k-point): 19 s on 16 vCPUs (AMD EPYC).", "Together these used 3.1 vCPU-hours."]}}